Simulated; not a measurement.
{"material": "CoGa₃ on Si(111)", "family": "metallic compounds on silicon and germanium", "design": {"semiconductor": "Si", "face": "(111)", "contact": "CoGa3"}, "name": "CoGa₃ on Si(111)", "semiconductor": "Si", "semiconductor_face": "(111)", "contact": "CoGa3", "contact_structure": "relaxed from COD 1536084", "contact_space_group": "P4_2/mnm", "spin": "none, so any magnetic order is left out", "terminating_element": null, "segregated_element": null, "method": "Periodic cells of alternating semiconductor and contact, each with two interfaces and its own orientation of the contact, which takes the strain. The learned potential PET-MAD chose each cell's endings and arrangement. Our DFT code then relaxed all but the semiconductor's middle in r²SCAN (PAW, 480 eV). A barrier joins r²SCAN's Fermi level to the bulk's HSE06 band edges through the electrostatic potential in that middle, with spin–orbit coupling in the valence edge. It and the interface energy are means of the cell's two interfaces. The interface energy is against the bulk semiconductor and the strained contact, whose strain energy is the learned potential's, at the chemical potentials given, which are in the middle of any range that is left free, and against the pure element for any added atoms. That with no reservoir has each cell at the potentials that favour it least, of those that the two crystals allow. A relaxation has settled once its forces are under 0.12 eV/Å and the next step promises under 0.03 eV, or once they are under 0.35 eV/Å and two steps have gained under 0.03 eV.", "check_against_measurements": {"summary": "This method failed its comparison with measurements on such contacts. Against published barriers of 12 compound contacts on Si and Ge, half of them sputtered nitrides and most with one reading, it was 0.30 eV off (root mean square). The difference between two contacts was 0.36 eV off, which is worse than the 0.26 eV of predicting none, and had the right sign in only 7 of 18 pairs that differ by 0.2 eV or more. Three of the nitrides, including the worst miss, had an amorphous layer at the interface, which the calculation lacks, but it fails without them too. SiGe and interface energies are unchecked. So these values are this method's, and aren't known to be a real contact's.", "properties": {}}, "notes": ["with one cell, the barrier is that of the arrangement found, and another search could give a different one", "every interface is clean and at 0 K; the search lets the outer 3 to 4 Å of each crystal mix, which for a reactive metal can take up most or all of the contact, as that may be only 11 Å thick", "the search is short and can miss the lowest arrangement, and the barriers have no image lowering or band bending", "the k-mesh is shifted to leave out the zone's centre, so states at a band's very edge aren't sampled; a negative barrier means that the Fermi level lies in the band, and its size is rough", "VASP supplied the band edges' small steps from the k-mesh to the true extrema, and the spin–orbit shift"], "electron_barrier_eV": 0.63, "hole_barrier_eV": 0.49, "hse06_band_gap_eV": 1.12, "interface_energy_J_per_m2": 1.1, "interface_energy_with_no_reservoir_J_per_m2": 1.22, "values_are": "means over the cells", "cells_without_a_result": 0, "barrier_standard_error_eV": 0.14, "barrier_standard_error_is": "from the 0.14 eV by which such a contact's cells usually scatter", "chemical_potentials_against_the_elements_eV": {"Si": 0.0, "Co": -0.39, "Ga": -0.13}, "cells": [{"contact_face": "(100)", "contact_strains_percent": [4.1, -6.6], "area_angstrom2": 76.9, "formula": "Co25Ga66Si96", "electron_barrier_eV": 0.63, "hole_barrier_eV": 0.49, "interface_energy_J_per_m2": 1.1, "rough_electron_barriers_at_the_semiconductors_upper_and_lower_faces_from_the_field_in_its_middle_eV": [0.72, 0.54], "k_mesh": [4, 2, 1], "largest_force_eV_per_angstrom": 0.103, "relaxation_settled": true, "thickest_mixed_layer_angstrom": 0.0, "contact_atoms": 91, "contact_atoms_over_3.6_angstrom_from_the_semiconductors": 68, "structure_from_the_learned_potential": {"lattice_angstrom": [[0.0, 6.662, 0.0], [-11.539, 0.0, 0.0], [1.375, 2.862, 43.081]], "species": ["Ga", "Ga", "Ga", "Co", "Ga", "Co", "Ga", "Ga", "Ga", "Ga", "Ga", "Co", "Co", "Ga", "Ga", "Ga", "Co", "Ga", "Ga", "Co", "Co", "Si", "Si", "Si", "Si", "Si", "Si", "Si", "Si", "Si", "Si", "Si", "Si", "Si", "Si", "Si", "Si", "Si", "Si", "Si", "Si", "Si", "Si", "Si", "Si", "Si", "Si", "Si", "Si", "Si", "Si", "Si", "Si", "Si", "Si", "Si", "Si", "Si", "Si", "Si", "Si", "Si", "Si", "Si", "Si", "Si", "Si", "Si", "Si", "Si", "Si", "Si", "Si", "Si", "Si", "Si", "Si", "Si", "Si", "Si", "Si", "Si", "Si", "Si", "Si", "Si", "Si", "Si", "Si", "Si", "Si", "Si", "Si", "Si", "Si", "Si", "Si", "Si", "Si", "Si", "Si", "Si", "Si", "Si", "Si", "Si", "Si", "Si", "Si", "Si", "Si", "Si", "Si", "Si", "Si", "Si", "Si", "Co", "Co", "Ga", "Ga", "Ga", "Ga", "Ga", "Ga", "Ga", "Ga", "Co", "Co", "Ga", "Ga", "Ga", "Ga", "Co", "Co", "Ga", "Ga", "Ga", "Ga", "Co", "Co", "Ga", "Ga", "Ga", "Ga", "Ga", "Ga", "Ga", "Ga", "Ga", "Ga", "Ga", "Ga", "Co", "Co", "Co", "Co", "Ga", "Ga", "Ga", "Ga", "Ga", "Ga", "Ga", "Ga", "Ga", "Ga", "Ga", "Ga", "Co", "Co", "Co", "Co", "Ga", "Ga", "Ga", "Ga", "Ga", "Ga", "Ga", "Ga", "Ga", "Ga", "Ga", "Ga", "Co", "Co"], "cartesian_positions_angstrom": [[-4.837, 5.173, -16.072], [-4.916, 1.65, -15.852], [-10.723, 5.096, -15.966], [-9.019, 0.068, -16.075], [-10.633, 1.772, -15.826], [-3.106, 0.079, -15.765], [-7.044, 0.128, -15.067], [-1.467, 3.06, -15.022], [-6.241, 3.857, -14.492], [-1.004, 0.014, -14.511], [-8.575, 4.681, -14.124], [-5.148, 6.349, -13.938], [-10.283, 6.221, -13.83], [-3.234, 5.036, -13.726], [-3.156, 1.39, -13.672], [-9.187, 1.771, -13.595], [-11.526, 1.911, -13.568], [-11.338, 4.256, -13.28], [-5.888, 1.838, -13.128], [-7.668, 0.119, -12.743], [-1.986, 3.34, -12.707], [-5.711, 5.668, -11.743], [-9.618, 5.695, -11.628], [-1.944, 5.47, -11.407], [-3.748, 2.265, -11.377], [-7.749, 2.148, -11.348], [-0.058, 2.249, -11.375], [-5.77, 3.429, -10.797], [-9.638, 3.444, -10.678], [-0.016, 6.664, -10.656], [-3.852, 6.667, -10.622], [-7.65, 6.634, -10.504], [-1.896, 3.365, -10.392], [-5.762, 3.347, -8.361], [-9.601, 3.36, -8.298], [-3.844, 6.661, -8.266], [-11.539, 6.658, -8.281], [-7.683, 6.638, -8.188], [-1.922, 3.327, -8.096], [-5.752, 1.138, -7.488], [-9.626, 1.128, -7.488], [-7.673, 4.412, -7.463], [-3.876, 4.453, -7.458], [-11.509, 4.459, -7.449], [-1.918, 1.076, -7.446], [-5.77, 1.11, -5.104], [-7.693, 4.442, -5.104], [-1.923, 1.11, -5.104], [-3.846, 4.442, -5.104], [-9.616, 1.11, -5.104], [0.0, 4.442, -5.104], [-3.846, 2.221, -4.318], [-5.77, 5.552, -4.318], [0.0, 2.221, -4.318], [-1.923, 5.552, -4.318], [-7.693, 2.221, -4.318], [-9.616, 5.552, -4.318], [-3.846, 2.221, -1.963], [-5.77, 5.552, -1.963], [0.0, 2.221, -1.963], [-1.923, 5.552, -1.963], [-7.693, 2.221, -1.963], [-9.616, 5.552, -1.963], [-1.923, 3.331, -1.178], [-3.846, 6.662, -1.178], [-9.616, 3.331, -1.178], [0.0, 6.662, -1.178], [-5.77, 3.331, -1.178], [-7.693, 6.662, -1.178], [-1.923, 3.331, 1.178], [-3.846, 6.662, 1.178], [-9.616, 3.331, 1.178], [0.0, 6.662, 1.178], [-5.77, 3.331, 1.178], [-7.693, 6.662, 1.178], [0.0, 4.442, 1.963], [-1.923, 1.11, 1.963], [-7.693, 4.442, 1.963], [-9.616, 1.11, 1.963], [-3.846, 4.442, 1.963], [-5.77, 1.11, 1.963], [0.0, 4.442, 4.318], [-1.923, 1.11, 4.318], [-7.693, 4.442, 4.318], [-9.616, 1.11, 4.318], [-3.846, 4.442, 4.318], [-5.77, 1.11, 4.318], [-9.616, 5.552, 5.104], [0.0, 2.221, 5.104], [-5.77, 5.552, 5.104], [-7.693, 2.221, 5.104], [-1.923, 5.552, 5.104], [-3.846, 2.221, 5.104], [-9.616, 5.505, 7.453], [-1.947, 5.553, 7.452], [-7.705, 2.225, 7.466], [-5.779, 5.548, 7.471], [-0.022, 2.25, 7.472], [-3.838, 2.217, 7.473], [-11.535, 0.001, 8.12], [-7.72, 6.661, 8.21], [-5.759, 3.316, 8.249], [-3.858, 6.658, 8.27], [-1.949, 3.367, 8.316], [-9.627, 3.293, 8.336], [-11.541, 0.052, 10.436], [-7.758, 6.631, 10.546], [-5.752, 3.293, 10.612], [-3.823, 0.014, 10.671], [-1.965, 3.466, 10.717], [-9.638, 3.232, 10.749], [-1.868, 1.184, 11.267], [-7.685, 4.42, 11.288], [-5.81, 1.016, 11.344], [-11.486, 4.581, 11.384], [-9.69, 0.946, 11.546], [-3.966, 4.531, 11.596], [-4.804, 6.216, 13.361], [-10.642, 6.301, 13.419], [-6.621, 4.629, 13.459], [-0.95, 1.205, 13.506], [-6.414, 1.296, 13.662], [-0.672, 4.535, 13.705], [-9.238, 1.332, 14.199], [-3.429, 4.495, 14.204], [-9.28, 4.506, 14.25], [-3.565, 1.411, 14.346], [-7.607, 2.901, 14.798], [-1.826, 2.929, 14.879], [-5.418, 6.165, 15.581], [-5.52, 3.01, 15.611], [-11.245, 6.315, 15.615], [-11.27, 2.845, 15.639], [-9.314, 2.906, 16.701], [-3.576, 2.918, 16.709], [-7.639, 4.579, 16.566], [-7.603, 1.257, 16.579], [-1.869, 1.25, 16.604], [-1.86, 4.566, 16.629], [-6.428, 6.238, 17.733], [-0.668, 6.246, 17.762], [-10.431, 1.174, 17.793], [-4.683, 1.154, 17.736], [-10.441, 4.659, 17.748], [-4.667, 4.658, 17.798], [-8.419, 2.917, 18.78], [-2.716, 2.899, 18.807], [-8.438, 6.237, 18.747], [-2.676, 6.264, 18.783], [-6.434, 1.177, 19.738], [-0.679, 1.186, 19.736], [-6.442, 4.655, 19.752], [-0.683, 4.64, 19.722], [-10.45, 6.24, 19.751], [-4.684, 6.246, 19.783], [-7.539, 2.912, 20.898], [-1.804, 2.916, 20.908], [-9.314, 1.303, 20.895], [-3.568, 1.316, 20.943], [-9.311, 4.524, 20.9], [-3.566, 4.515, 20.94], [-11.336, 6.245, 21.864], [-5.548, 6.245, 21.915], [-11.315, 2.917, 21.844], [-5.551, 2.918, 21.945], [-7.547, 1.292, 22.862], [-1.773, 1.329, 22.894], [-7.545, 4.531, 22.868], [-1.777, 4.512, 22.878], [-9.307, 2.908, 22.833], [-3.537, 2.913, 22.938], [-6.416, 6.244, 24.042], [-0.649, 6.252, 23.982], [-10.472, 1.215, 24.021], [-4.66, 1.198, 24.103], [-10.413, 4.659, 23.98], [-4.657, 4.635, 24.102], [-8.439, 2.931, 24.944], [-2.555, 2.946, 25.052], [-8.452, 6.254, 25.016], [-2.609, 6.244, 25.046], [-6.449, 1.089, 26.109], [-0.593, 1.22, 26.173], [-6.464, 4.775, 26.162], [-0.609, 4.517, 25.905], [-10.492, 6.238, 25.951], [-4.616, 6.229, 26.012]]}, "structure_relaxed_in_r2scan": {"lattice_angstrom": [[0.0, 6.662, 0.0], [-11.539, 0.0, 0.0], [1.358, 2.886, 43.161]], "species": ["Ga", "Ga", "Ga", "Co", "Ga", "Co", "Ga", "Ga", "Ga", "Ga", "Ga", "Co", "Co", "Ga", "Ga", "Ga", "Co", "Ga", "Ga", "Co", "Co", "Si", "Si", "Si", "Si", "Si", "Si", "Si", "Si", "Si", "Si", "Si", "Si", "Si", "Si", "Si", "Si", "Si", "Si", "Si", "Si", "Si", "Si", "Si", "Si", "Si", "Si", "Si", "Si", "Si", "Si", "Si", "Si", "Si", "Si", "Si", "Si", "Si", "Si", "Si", "Si", "Si", "Si", "Si", "Si", "Si", "Si", "Si", "Si", "Si", "Si", "Si", "Si", "Si", "Si", "Si", "Si", "Si", "Si", "Si", "Si", "Si", "Si", "Si", "Si", "Si", "Si", "Si", "Si", "Si", "Si", "Si", "Si", "Si", "Si", "Si", "Si", "Si", "Si", "Si", "Si", "Si", "Si", "Si", "Si", "Si", "Si", "Si", "Si", "Si", "Si", "Si", "Si", "Si", "Si", "Si", "Si", "Co", "Co", "Ga", "Ga", "Ga", "Ga", "Ga", "Ga", "Ga", "Ga", "Co", "Co", "Ga", "Ga", "Ga", "Ga", "Co", "Co", "Ga", "Ga", "Ga", "Ga", "Co", "Co", "Ga", "Ga", "Ga", "Ga", "Ga", "Ga", "Ga", "Ga", "Ga", "Ga", "Ga", "Ga", "Co", "Co", "Co", "Co", "Ga", "Ga", "Ga", "Ga", "Ga", "Ga", "Ga", "Ga", "Ga", "Ga", "Ga", "Ga", "Co", "Co", "Co", "Co", "Ga", "Ga", "Ga", "Ga", "Ga", "Ga", "Ga", "Ga", "Ga", "Ga", "Ga", "Ga", "Co", "Co"], "cartesian_positions_angstrom": [[-4.825, 5.153, -16.074], [-4.942, 1.611, -15.849], [-10.694, 5.074, -15.995], [-9.014, 0.033, -16.145], [-10.615, 1.713, -15.844], [-3.104, 0.072, -15.801], [-7.124, 0.19, -15.0], [-1.464, 3.078, -15.046], [-6.244, 3.844, -14.515], [-1.014, -0.054, -14.402], [-8.54, 4.703, -14.09], [-5.179, 6.327, -13.943], [-10.256, 6.222, -13.844], [-3.273, 5.032, -13.686], [-3.141, 1.362, -13.678], [-9.256, 1.763, -13.445], [-11.545, 1.916, -13.599], [-11.275, 4.238, -13.31], [-5.892, 1.821, -13.135], [-7.673, 0.158, -12.681], [-1.982, 3.347, -12.696], [-5.71, 5.68, -11.765], [-9.636, 5.705, -11.621], [-1.945, 5.502, -11.437], [-3.74, 2.277, -11.388], [-7.752, 2.154, -11.294], [-0.065, 2.253, -11.395], [-5.776, 3.448, -10.797], [-9.656, 3.456, -10.672], [-0.027, 6.674, -10.641], [-3.856, 6.676, -10.627], [-7.667, 6.63, -10.478], [-1.906, 3.394, -10.398], [-5.759, 3.353, -8.358], [-9.605, 3.361, -8.293], [-3.841, 6.668, -8.267], [-11.544, 6.661, -8.274], [-7.682, 6.634, -8.171], [-1.916, 3.334, -8.098], [-5.75, 1.138, -7.487], [-9.627, 1.128, -7.486], [-7.674, 4.408, -7.459], [-3.873, 4.457, -7.462], [-11.507, 4.46, -7.444], [-1.919, 1.082, -7.447], [-5.77, 1.11, -5.104], [-7.693, 4.442, -5.104], [-1.923, 1.11, -5.104], [-3.846, 4.442, -5.104], [-9.616, 1.11, -5.104], [0.0, 4.442, -5.104], [-3.846, 2.221, -4.318], [-5.77, 5.552, -4.318], [0.0, 2.221, -4.318], [-1.923, 5.552, -4.318], [-7.693, 2.221, -4.318], [-9.616, 5.552, -4.318], [-3.846, 2.221, -1.963], [-5.77, 5.552, -1.963], [0.0, 2.221, -1.963], [-1.923, 5.552, -1.963], [-7.693, 2.221, -1.963], [-9.616, 5.552, -1.963], [-1.923, 3.331, -1.178], [-3.846, 6.662, -1.178], [-9.616, 3.331, -1.178], [0.0, 6.662, -1.178], [-5.77, 3.331, -1.178], [-7.693, 6.662, -1.178], [-1.923, 3.331, 1.178], [-3.846, 6.662, 1.178], [-9.616, 3.331, 1.178], [0.0, 6.662, 1.178], [-5.77, 3.331, 1.178], [-7.693, 6.662, 1.178], [0.0, 4.442, 1.963], [-1.923, 1.11, 1.963], [-7.693, 4.442, 1.963], [-9.616, 1.11, 1.963], [-3.846, 4.442, 1.963], [-5.77, 1.11, 1.963], [0.0, 4.442, 4.318], [-1.923, 1.11, 4.318], [-7.693, 4.442, 4.318], [-9.616, 1.11, 4.318], [-3.846, 4.442, 4.318], [-5.77, 1.11, 4.318], [-9.616, 5.552, 5.104], [0.0, 2.221, 5.104], [-5.77, 5.552, 5.104], [-7.693, 2.221, 5.104], [-1.923, 5.552, 5.104], [-3.846, 2.221, 5.104], [-9.613, 5.515, 7.447], [-1.944, 5.556, 7.441], [-7.704, 2.233, 7.463], [-5.774, 5.556, 7.467], [-0.017, 2.259, 7.466], [-3.838, 2.233, 7.471], [-11.536, 0.008, 8.098], [-7.717, 6.669, 8.197], [-5.765, 3.323, 8.245], [-3.85, 6.673, 8.24], [-1.943, 3.371, 8.31], [-9.624, 3.302, 8.323], [-11.556, 0.072, 10.394], [-7.756, 6.656, 10.531], [-5.756, 3.314, 10.615], [-3.826, 0.036, 10.61], [-1.969, 3.474, 10.71], [-9.65, 3.242, 10.733], [-1.884, 1.185, 11.254], [-7.704, 4.451, 11.282], [-5.801, 1.036, 11.322], [-11.484, 4.612, 11.359], [-9.708, 0.942, 11.503], [-3.962, 4.566, 11.563], [-4.81, 6.212, 13.4], [-10.641, 6.288, 13.401], [-6.572, 4.619, 13.451], [-0.939, 1.184, 13.494], [-6.422, 1.296, 13.65], [-0.676, 4.547, 13.694], [-9.207, 1.324, 14.092], [-3.401, 4.476, 14.132], [-9.197, 4.523, 13.999], [-3.522, 1.391, 14.28], [-7.651, 2.904, 14.793], [-1.813, 2.928, 14.872], [-5.457, 6.167, 15.587], [-5.513, 2.999, 15.563], [-11.241, 6.304, 15.596], [-11.228, 2.833, 15.609], [-9.316, 2.873, 16.764], [-3.584, 2.916, 16.725], [-7.656, 4.534, 16.587], [-7.59, 1.276, 16.603], [-1.863, 1.276, 16.618], [-1.84, 4.539, 16.635], [-6.452, 6.224, 17.746], [-0.677, 6.242, 17.755], [-10.435, 1.15, 17.794], [-4.686, 1.137, 17.717], [-10.443, 4.655, 17.726], [-4.678, 4.662, 17.772], [-8.427, 2.898, 18.817], [-2.731, 2.905, 18.818], [-8.459, 6.231, 18.758], [-2.692, 6.245, 18.761], [-6.442, 1.155, 19.769], [-0.7, 1.169, 19.745], [-6.452, 4.661, 19.775], [-0.694, 4.638, 19.738], [-10.47, 6.23, 19.782], [-4.688, 6.239, 19.813], [-7.535, 2.903, 20.918], [-1.808, 2.907, 20.917], [-9.319, 1.29, 20.916], [-3.563, 1.308, 20.96], [-9.319, 4.514, 20.913], [-3.568, 4.506, 20.962], [-11.342, 6.241, 21.894], [-5.527, 6.237, 21.949], [-11.313, 2.9, 21.863], [-5.551, 2.909, 21.979], [-7.55, 1.276, 22.901], [-1.761, 1.335, 22.941], [-7.55, 4.53, 22.903], [-1.76, 4.494, 22.909], [-9.307, 2.896, 22.87], [-3.544, 2.905, 22.992], [-6.405, 6.234, 24.066], [-0.643, 6.24, 24.011], [-10.472, 1.207, 24.058], [-4.65, 1.18, 24.152], [-10.387, 4.675, 24.003], [-4.635, 4.654, 24.138], [-8.45, 2.913, 24.978], [-2.573, 2.963, 25.111], [-8.44, 6.262, 25.077], [-2.574, 6.241, 25.133], [-6.438, 1.068, 26.211], [-0.562, 1.245, 26.255], [-6.462, 4.757, 26.187], [-0.57, 4.487, 25.968], [-10.491, 6.226, 26.006], [-4.603, 6.23, 26.059]]}}], "notes_on_the_results": {"notes": ["the search could add or remove atoms at the chemical potentials given, as if from a reservoir, and the interface energy includes what that gained; had the two crystals been their only source, with pure elements left over, the same cells would give 1.22 J/m², or less if those elements reacted in turn"]}, "run_times": ["structure search with the learned potential PET-MAD (187 atoms): 1,020 s on 16 vCPUs (AMD EPYC).", "r²SCAN relaxation in our DFT code (187 atoms): 166 s on 16 vCPUs (AMD EPYC).", "r²SCAN single point in our DFT code (187 atoms): 1,310 s on 16 vCPUs (AMD EPYC)."]}